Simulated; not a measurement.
{"subject": "A step of wet etching: the Si–H bond of Si(OH)F₂–H, attacked in water by F⁻, with 3 further water molecules", "context": "The molecule can be a dissolved product of etching. The etchant is met in ammonium fluoride and buffered HF. Clusters and etchants are crossed systematically, so this needn't be a workable etch, and one step's rate isn't a film's etch rate.", "cluster_smiles": "O[Si:1](F)(F)[H:2]", "etchant_smiles": "[F-:3]", "numbered_atoms": "1 is the centre, 2 leaves it, and 3 or an atom like it attacks. Protons on N, O, S and halogens are free to move, so the names are of the starting forms.", "total_charge": -1, "method": {"search": "A learned potential (OrbMol-v2), with a correction for the solvent that we fitted to DFT, searched at random for the complexes, intermediates and saddles, with protons passing directly or by way of the other molecules. It kept only paths on which the named etchant breaks the named bond, though a water may bind the centre too, and which leave the cluster's other bonds whole. So an attack by another of the molecules, on another bond or on a capping group may be faster. Most of that search ran on a quicker network that we taught to copy the potential, which then refined the lowest. All structures are closed shells, so no path by way of radicals, or of the solid's own electrons and holes, was searched.", "structures_and_vibrations": "B3LYP-D4 in PySCF, in a C-PCM continuum of water with SMD's radii (but at least 2 Å for metals), then converged the lowest candidates, followed each saddle downhill to both its ends by relaxations in short steps, and gave the vibrations, by differences of its forces. Its basis is def2-SVP on H to F, and def2-TZVP on heavier atoms without the main groups' f functions, with diffuse functions on N, chalcogens and halogens. Every structure, vibration and energy here is from DFT or beyond. ", "energies": "Final energies are single points by PySCF, in the def2-TZVPD basis with density fitting, in SMD's continuum of water at 25 °C, with SMD18's radii for Br and I and at least 2 Å for each metal. Elements past Kr have def2's scalar-relativistic core potentials, and there is no other relativity, no spin–orbit coupling and no counterpoise correction. The second continuum is C-PCM, with 1.2 times the van der Waals radii (1.32 Å for H, and at least 2.4 Å for metals) and no surface tensions. The values in a vacuum are on the same structures. There most ions with two or more negative charges don't bind their last electrons, which only the basis holds in. CCSD(T) is a composite estimate of its basis limit in a vacuum, with ωB97M-V's solvation energy added: Hartree–Fock in quadruple zeta, MP2's correlation extrapolated from triple and quadruple zeta (both by PySCF), and Psi4's DLPNO-CCSD(T) less its local MP2 in triple zeta, with its normal cut-offs, but for a tight one on pairs and looser ones on triples. The bases are jun-cc-pV(n+d)Z for H, B to F and Al to Cl, cc-pwCVnZ for the d block, and aug-cc-pwCVnZ less its highest diffuse shell for the heavier p block, with core potentials from Cu on. The d block's outer cores and the heavier p block's d shells are correlated, and other cores are frozen. On 14 small reactions of ours, the local approximation was 0.014 eV (0.6% of their mean size) from canonical CCSD(T) on average, and at most 0.04 eV (3%), and bound every complex a little too weakly.", "charges_and_bond_orders": "Charges, Wiberg's bond orders (both in intrinsic atomic orbitals) and frontier levels are ωB97M-V's in SMD. Atoms are numbered by their lines in that point's own structure, and angles are in degrees.", "free_energies": "A free energy adds to each method's energy the zero-point and thermal terms of a rigid rotor and harmonic oscillator, with Grimme's free-rotor entropy for soft modes, at 1 mol/L. Each state is the lowest arrangement that was found for it, with no symmetry number or entropy of conformers, so values are for one bond. Changes of conformer and of hydrogen bonds, the moves of protons away from an intermediate's centre or within the reactants' and products' complexes, and a metal's uptake of water are all taken to be fast.", "barriers_and_rates": "The barrier is the largest rise in free energy along the path, from the separate reactants, their complex, or any intermediate that is reached before that rise's top. B3LYP-D4, with estimated thermal terms, judges which minima off the path are so reached. But where such a minimum seemed deep enough to raise the barrier, and its way in lay within about 30 kJ/mol of that top, ωB97M-V at 25 °C settles it for all methods. Every method's barrier is along the path that is lowest by ωB97M-V, which needn't be its own lowest. Rates are Eyring's, with no tunnelling or recrossing. The continuum is that of pure water at 25 °C at every temperature, which is a rough stand-in for a hot or concentrated bath, and its own entropy is counted in the energy. Bringing molecules together costs a gas's entropy here, so a barrier from the separate reactants probably grows too fast with temperature, by roughly 15 kJ/mol in 100 K, and these rates give no reliable activation energy."}, "known_errors": "These calculations missed their check against measurements, in every method. On 31 measured rates of molecules in water, ωB97M-V's barriers are 13 kJ/mol (17%) off on average, which is over a hundredfold in rate. It orders 49 of 53 clearly different pairs of molecules' rates rightly, but its differences are about as far off as the measured ones are large. Against 19 etch rates of Si, Ge and their compounds, each taken as one site's barrier, it's 27 kJ/mol (30%) off, and orders only 16 of 21 clear pairs rightly, so it doesn't predict selectivities. Its 22 activation energies are 30 kJ/mol (51%) too low on average. No molecule tested an oxidation, fluoride's attack on Si, or any bond of Si or Ge but Si–O, and nothing tested HfO₂, ZrO₂, a low-k film or any III–V compound but AlN. For Si–Si and Si–H bonds, ωB97M-V's barriers are 4 kJ/mol (5%) off on average against five etch rates of silicon, in baths with no oxidant. In our own tests, three new searches in place of the one, with an earlier and less thorough way of following them up, moved 102 barriers by 4 kJ/mol (6%) on average, 13 of them by over 10, and by at most 26. Converging and vibrating the structures again in a triple-zeta basis on every atom moved 21 smaller cases' barriers by 1.2 kJ/mol (1.4%) on average, and by at most 4. The forces leave out the grid's response. Adding it, on a finer grid, moved 34 structures' free energies by 0.3 kJ/mol on average (0.4% of a typical barrier), and by at most 3.", "separate_reactants": {"about": "The zero of every level is the cluster alone at 1 mol/L, and the etchant together with its waters at 1 mol/L, each in the continuum.", "cluster": {"centre": "Si2", "centre's_charge": 1.83, "centre's_neighbours": [{"atoms": "Si2–H6", "group": "H, which leaves", "length_ang": 1.456, "bond_order": 0.87, "charge": -0.19}, {"atoms": "Si2–O1", "group": "OH", "length_ang": 1.611, "bond_order": 0.82, "charge": -0.91, "hydrogen_bonds_accepted": 0, "angle_from_the_leaving_atom": 110}, {"atoms": "Si2–F3", "group": "F", "length_ang": 1.605, "bond_order": 0.63, "charge": -0.58, "hydrogen_bonds_accepted": 0, "angle_from_the_leaving_atom": 110}, {"atoms": "Si2–F4", "group": "F", "length_ang": 1.605, "bond_order": 0.63, "charge": -0.58, "hydrogen_bonds_accepted": 0, "angle_from_the_leaving_atom": 110}], "highest_filled_eV": -12.72, "lowest_empty_eV": 0.904}, "etchant_with_its_waters": {"molecules": "F⁻ + 3 H₂O", "highest_filled_eV": -11.043, "imaginary_modes_counted_as_real_per_cm": ["44i"]}}, "mechanism": "associative: the centre takes a new group, and the bond breaks afterwards", "lowest_path_found": [{"point": "the reactants' complex", "molecules": "SiH₂OF₂ + F⁻ + 3 H₂O", "free_energy_at_25_C_kJ_per_mol": {"ωB97M-V": 15.3, "PBE0-D3(BJ)": 11.7, "r²SCAN-D4": 6.7, "LC-ωPBE-D3(BJ)": 19.1, "CCSD(T)": 18.6, "ωB97M-V in C-PCM": 11.6}, "energy_without_thermal_terms_by_ωB97M-V_kJ_per_mol": -49.9, "centre": "Si2", "centre's_charge": 1.78, "centre's_neighbours": [{"atoms": "Si2–H5", "group": "H, which leaves", "length_ang": 1.461, "bond_order": 0.86, "charge": -0.2}, {"atoms": "Si2–O1", "group": "OH", "length_ang": 1.587, "bond_order": 0.91, "charge": -0.96, "hydrogen_bonds_accepted": 0, "angle_from_the_leaving_atom": 113}, {"atoms": "Si2–F3", "group": "F", "length_ang": 1.618, "bond_order": 0.61, "charge": -0.58, "hydrogen_bonds_accepted": 0, "angle_from_the_leaving_atom": 108}, {"atoms": "Si2–F4", "group": "F", "length_ang": 1.613, "bond_order": 0.62, "charge": -0.59, "hydrogen_bonds_accepted": 0, "angle_from_the_leaving_atom": 108}]}, {"point": "held point 1", "what": "No lower saddle was found for this part, in which Si2–F6 forms. In its place this is the structure relaxed with Si2–F6 held apart, from which DFT falls to the bonded side when it's let go.", "force_left_on_that_bond_eV_per_ang": 0.01, "free_energy_at_25_C_kJ_per_mol": {"ωB97M-V": 22.3, "PBE0-D3(BJ)": 19.1, "r²SCAN-D4": 14.8, "LC-ωPBE-D3(BJ)": 24.3, "CCSD(T)": 24.3, "ωB97M-V in C-PCM": 21.8}, "energy_without_thermal_terms_by_ωB97M-V_kJ_per_mol": -36.1, "centre": "Si2", "centre's_charge": 1.81, "centre's_neighbours": [{"atoms": "Si2–H5", "group": "H, which leaves", "length_ang": 1.459, "bond_order": 0.84, "charge": -0.22}, {"atoms": "Si2–O1", "group": "OH", "length_ang": 1.602, "bond_order": 0.84, "charge": -0.94, "hydrogen_bonds_accepted": 0, "angle_from_the_leaving_atom": 118}, {"atoms": "Si2–F3", "group": "F", "length_ang": 1.609, "bond_order": 0.62, "charge": -0.59, "hydrogen_bonds_accepted": 0, "angle_from_the_leaving_atom": 109}, {"atoms": "Si2–F4", "group": "F", "length_ang": 1.61, "bond_order": 0.62, "charge": -0.59, "hydrogen_bonds_accepted": 0, "angle_from_the_leaving_atom": 108}, {"atoms": "Si2–F6", "group": "F", "length_ang": 3.28, "bond_order": 0, "charge": -0.68, "hydrogen_bonds_accepted": 3, "angle_from_the_leaving_atom": 66}], "other_imaginary_modes_counted_as_real_per_cm": ["13i"]}, {"point": "intermediate 1", "what": "an adduct", "molecules": "SiH₂OF₃⁻ + 3 H₂O", "free_energy_at_25_C_kJ_per_mol": {"ωB97M-V": -13.6, "PBE0-D3(BJ)": -9.7, "r²SCAN-D4": -15.6, "LC-ωPBE-D3(BJ)": -6.8, "CCSD(T)": -10.2, "ωB97M-V in C-PCM": -19.6}, "energy_without_thermal_terms_by_ωB97M-V_kJ_per_mol": -84.8, "centre": "Si2", "centre's_charge": 1.76, "centre's_neighbours": [{"atoms": "Si2–H5", "group": "H, which leaves", "length_ang": 1.478, "bond_order": 0.81, "charge": -0.27}, {"atoms": "Si2–O1", "group": "OH", "length_ang": 1.656, "bond_order": 0.75, "charge": -0.95, "hydrogen_bonds_accepted": 0, "angle_from_the_leaving_atom": 125}, {"atoms": "Si2–F3", "group": "F", "length_ang": 1.653, "bond_order": 0.57, "charge": -0.62, "hydrogen_bonds_accepted": 0, "angle_from_the_leaving_atom": 119}, {"atoms": "Si2–F4", "group": "F", "length_ang": 1.712, "bond_order": 0.49, "charge": -0.67, "hydrogen_bonds_accepted": 0, "angle_from_the_leaving_atom": 91}, {"atoms": "Si2–F6", "group": "F", "length_ang": 1.766, "bond_order": 0.44, "charge": -0.64, "hydrogen_bonds_accepted": 1, "angle_from_the_leaving_atom": 88}]}, {"point": "saddle 1", "what": "Between the two ends of its descents, Si2–O8 forms, Si2–H5 breaks, H10 moves from O9 to O7, H11 moves from O7 to H5 and H15 moves from O8 to O9.", "unstable_mode_per_cm": "622i", "that_mode_mostly_changes": ["H5–H11", "O7–H11"], "free_energy_at_25_C_kJ_per_mol": {"ωB97M-V": 84.9, "PBE0-D3(BJ)": 82.7, "r²SCAN-D4": 63.0, "LC-ωPBE-D3(BJ)": 88.2, "CCSD(T)": 100.8, "ωB97M-V in C-PCM": 87.3}, "energy_without_thermal_terms_by_ωB97M-V_kJ_per_mol": 14.0, "centre": "Si2", "centre's_charge": 1.82, "centre's_neighbours": [{"atoms": "Si2–H5", "group": "H, which leaves", "length_ang": 1.635, "bond_order": 0.45, "charge": -0.3}, {"atoms": "Si2–O1", "group": "OH", "length_ang": 1.735, "bond_order": 0.61, "charge": -0.96, "hydrogen_bonds_accepted": 0, "angle_from_the_leaving_atom": 176}, {"atoms": "Si2–F3", "group": "F", "length_ang": 1.728, "bond_order": 0.48, "charge": -0.67, "hydrogen_bonds_accepted": 0, "angle_from_the_leaving_atom": 84}, {"atoms": "Si2–F4", "group": "F", "length_ang": 1.732, "bond_order": 0.47, "charge": -0.67, "hydrogen_bonds_accepted": 0, "angle_from_the_leaving_atom": 84}, {"atoms": "Si2–F6", "group": "F", "length_ang": 1.718, "bond_order": 0.47, "charge": -0.67, "hydrogen_bonds_accepted": 0, "angle_from_the_leaving_atom": 87}, {"atoms": "Si2–O8", "group": "OH", "length_ang": 1.767, "bond_order": 0.54, "charge": -0.9, "hydrogen_bonds_accepted": 1, "angle_from_the_leaving_atom": 91}], "other_changing_bonds": [{"atoms": "H5–H11", "length_ang": 1.062, "bond_order": 0.31}, {"atoms": "O7–H10", "length_ang": 1.039, "bond_order": 0.63}, {"atoms": "O7–H11", "length_ang": 1.157, "bond_order": 0.48}, {"atoms": "O9–H10", "length_ang": 1.509, "bond_order": 0.2}]}, {"point": "the products' complex", "molecules": "SiH₂O₂F₃⁻ + H₂ + 2 H₂O", "free_energy_at_25_C_kJ_per_mol": {"ωB97M-V": -101.2, "PBE0-D3(BJ)": -88.4, "r²SCAN-D4": -106.3, "LC-ωPBE-D3(BJ)": -92.1, "CCSD(T)": -101.4, "ωB97M-V in C-PCM": -111.0}, "energy_without_thermal_terms_by_ωB97M-V_kJ_per_mol": -150.0, "centre": "Si2", "centre's_charge": 2.0, "centre's_neighbours": [{"atoms": "Si2–H5", "group": "H₂, which leaves", "length_ang": 3.991, "bond_order": 0, "charge": 0.0}, {"atoms": "Si2–O1", "group": "OH", "length_ang": 1.676, "bond_order": 0.69, "charge": -0.9, "hydrogen_bonds_accepted": 1}, {"atoms": "Si2–F3", "group": "F", "length_ang": 1.644, "bond_order": 0.59, "charge": -0.61, "hydrogen_bonds_accepted": 0}, {"atoms": "Si2–F4", "group": "F", "length_ang": 1.69, "bond_order": 0.5, "charge": -0.66, "hydrogen_bonds_accepted": 0}, {"atoms": "Si2–F6", "group": "F", "length_ang": 1.717, "bond_order": 0.5, "charge": -0.66, "hydrogen_bonds_accepted": 0}, {"atoms": "Si2–O8", "group": "OH", "length_ang": 1.678, "bond_order": 0.68, "charge": -0.89, "hydrogen_bonds_accepted": 1}]}], "barrier": {"at_25_C_kJ_per_mol": {"ωB97M-V": 98.5, "PBE0-D3(BJ)": 92.4, "r²SCAN-D4": 78.5, "LC-ωPBE-D3(BJ)": 94.9, "CCSD(T)": 110.9, "ωB97M-V in C-PCM": 106.9}, "range_over_the_methods_kJ_per_mol": 32.4, "that_range_as_percent_of_ωB97M-V's_barrier": 33, "by_ωB97M-V_it_runs": "from intermediate 1 to saddle 1", "its_parts_by_ωB97M-V_kJ_per_mol": {"energy_in_a_vacuum": 169.4, "the_continuum": -70.7, "zero_point_energy": -8.9, "thermal_enthalpy": -6.5, "minus_T_times_entropy": 15.2}, "the_same_rise_by_the_structures'_B3LYP-D4_kJ_per_mol": 101.7}, "rates": [{"celsius": 25, "barrier_by_ωB97M-V_kJ_per_mol": 98.5, "log10_of_the_rate_per_second_with_1_mol_per_L_of_etchant": {"ωB97M-V": -4.5, "PBE0-D3(BJ)": -3.4, "r²SCAN-D4": -1.0, "LC-ωPBE-D3(BJ)": -3.8, "CCSD(T)": -6.6, "ωB97M-V in C-PCM": -5.9}, "log10_of_the_dilute_rate_constant_from_the_separate_reactants_by_ωB97M-V_L_per_mol_s": -2.1}, {"celsius": 80, "barrier_by_ωB97M-V_kJ_per_mol": 100.9, "log10_of_the_rate_per_second_with_1_mol_per_L_of_etchant": {"ωB97M-V": -2.1, "PBE0-D3(BJ)": -1.2, "r²SCAN-D4": 0.9, "LC-ωPBE-D3(BJ)": -2.1, "CCSD(T)": -3.9, "ωB97M-V in C-PCM": -3.3}}], "another_path": {"mechanism": "associative: the centre takes a new group, and the bond breaks afterwards", "points": ["the reactants' complex", {"point": "saddle 2", "what": "Between the two ends of its descents, Si2–F6 forms and Si2–O8 forms.", "unstable_mode_per_cm": "163i", "that_mode_mostly_changes": ["Si2–F6"], "free_energy_at_25_C_kJ_per_mol": {"ωB97M-V": 70.5, "PBE0-D3(BJ)": 78.0, "r²SCAN-D4": 65.5, "LC-ωPBE-D3(BJ)": 78.2, "CCSD(T)": 82.9, "ωB97M-V in C-PCM": 69.0}, "energy_without_thermal_terms_by_ωB97M-V_kJ_per_mol": -1.4, "centre": "Si2", "centre's_charge": 1.71, "centre's_neighbours": [{"atoms": "Si2–H5", "group": "H, which leaves", "length_ang": 1.471, "bond_order": 0.83, "charge": -0.25}, {"atoms": "Si2–O1", "group": "OH", "length_ang": 1.675, "bond_order": 0.71, "charge": -0.94, "hydrogen_bonds_accepted": 0, "angle_from_the_leaving_atom": 104}, {"atoms": "Si2–F3", "group": "F", "length_ang": 1.65, "bond_order": 0.57, "charge": -0.61, "hydrogen_bonds_accepted": 0, "angle_from_the_leaving_atom": 105}, {"atoms": "Si2–F4", "group": "F", "length_ang": 1.672, "bond_order": 0.55, "charge": -0.63, "hydrogen_bonds_accepted": 0, "angle_from_the_leaving_atom": 100}, {"atoms": "Si2–F6", "group": "F", "length_ang": 2.474, "bond_order": 0.14, "charge": -0.68, "hydrogen_bonds_accepted": 2, "angle_from_the_leaving_atom": 173}, {"atoms": "Si2–O8", "group": "OH₂", "length_ang": 2.057, "bond_order": 0.32, "charge": -0.71, "hydrogen_bonds_accepted": 0, "angle_from_the_leaving_atom": 89}], "other_imaginary_modes_counted_as_real_per_cm": ["46i"]}, {"point": "intermediate 2", "what": "an adduct", "molecules": "SiH₄O₂F₃⁻ + 2 H₂O", "free_energy_at_25_C_kJ_per_mol": {"ωB97M-V": 17.4, "PBE0-D3(BJ)": 25.5, "r²SCAN-D4": 15.5, "LC-ωPBE-D3(BJ)": 25.4, "CCSD(T)": 26.7, "ωB97M-V in C-PCM": 9.1}, "energy_without_thermal_terms_by_ωB97M-V_kJ_per_mol": -60.7, "centre": "Si2", "centre's_charge": 1.72, "centre's_neighbours": [{"atoms": "Si2–H5", "group": "H, which leaves", "length_ang": 1.494, "bond_order": 0.79, "charge": -0.3}, {"atoms": "Si2–O1", "group": "OH", "length_ang": 1.741, "bond_order": 0.6, "charge": -0.89, "hydrogen_bonds_accepted": 1, "angle_from_the_leaving_atom": 170}, {"atoms": "Si2–F3", "group": "F", "length_ang": 1.695, "bond_order": 0.51, "charge": -0.66, "hydrogen_bonds_accepted": 0, "angle_from_the_leaving_atom": 95}, {"atoms": "Si2–F4", "group": "F", "length_ang": 1.726, "bond_order": 0.48, "charge": -0.67, "hydrogen_bonds_accepted": 0, "angle_from_the_leaving_atom": 90}, {"atoms": "Si2–F6", "group": "F", "length_ang": 1.707, "bond_order": 0.48, "charge": -0.67, "hydrogen_bonds_accepted": 0, "angle_from_the_leaving_atom": 91}, {"atoms": "Si2–O8", "group": "OH₂", "length_ang": 2.143, "bond_order": 0.26, "charge": -0.73, "hydrogen_bonds_accepted": 0, "angle_from_the_leaving_atom": 83}]}, {"point": "saddle 3", "what": "Between the two ends of its descents, Si2–H5 breaks, H11 moves from O1 to O9, H12 moves from O7 to H5 and H16 moves from O9 to O7.", "unstable_mode_per_cm": "490i", "that_mode_mostly_changes": ["H5–H12", "O7–H12"], "free_energy_at_25_C_kJ_per_mol": {"ωB97M-V": 85.8, "PBE0-D3(BJ)": 82.9, "r²SCAN-D4": 63.4, "LC-ωPBE-D3(BJ)": 88.8, "CCSD(T)": 100.7, "ωB97M-V in C-PCM": 87.3}, "energy_without_thermal_terms_by_ωB97M-V_kJ_per_mol": 14.3, "centre": "Si2", "centre's_charge": 1.83, "centre's_neighbours": [{"atoms": "Si2–H5", "group": "H, which leaves", "length_ang": 1.628, "bond_order": 0.45, "charge": -0.32}, {"atoms": "Si2–O1", "group": "OH", "length_ang": 1.77, "bond_order": 0.53, "charge": -0.9, "hydrogen_bonds_accepted": 1, "angle_from_the_leaving_atom": 92}, {"atoms": "Si2–F3", "group": "F", "length_ang": 1.712, "bond_order": 0.5, "charge": -0.66, "hydrogen_bonds_accepted": 0, "angle_from_the_leaving_atom": 174}, {"atoms": "Si2–F4", "group": "F", "length_ang": 1.719, "bond_order": 0.48, "charge": -0.67, "hydrogen_bonds_accepted": 0, "angle_from_the_leaving_atom": 87}, {"atoms": "Si2–F6", "group": "F", "length_ang": 1.73, "bond_order": 0.48, "charge": -0.67, "hydrogen_bonds_accepted": 0, "angle_from_the_leaving_atom": 85}, {"atoms": "Si2–O8", "group": "OH", "length_ang": 1.751, "bond_order": 0.58, "charge": -0.98, "hydrogen_bonds_accepted": 0, "angle_from_the_leaving_atom": 88}], "other_changing_bonds": [{"atoms": "H5–H12", "length_ang": 1.082, "bond_order": 0.29}, {"atoms": "O7–H12", "length_ang": 1.14, "bond_order": 0.5}, {"atoms": "O7–H16", "length_ang": 1.044, "bond_order": 0.62}, {"atoms": "O9–H16", "length_ang": 1.492, "bond_order": 0.21}]}, "the products' complex"], "barrier_at_25_C_kJ_per_mol": {"ωB97M-V": 99.4, "PBE0-D3(BJ)": 92.6, "r²SCAN-D4": 81.1, "LC-ωPBE-D3(BJ)": 95.6, "CCSD(T)": 110.9, "ωB97M-V in C-PCM": 106.8}}, "other_minima": [{"point": "intermediate 3", "what": "an adduct", "molecules": "SiH₃O₂F₂⁻ + HF + 2 H₂O", "free_energy_at_25_C_kJ_per_mol": {"ωB97M-V": 11.4, "PBE0-D3(BJ)": 10.1, "r²SCAN-D4": 6.5, "LC-ωPBE-D3(BJ)": 13.0, "CCSD(T)": 17.2, "ωB97M-V in C-PCM": -0.9}, "energy_without_thermal_terms_by_ωB97M-V_kJ_per_mol": -62.5, "centre": "Si2", "centre's_charge": 1.72, "centre's_neighbours": [{"atoms": "Si2–H5", "group": "H, which leaves", "length_ang": 1.48, "bond_order": 0.82, "charge": -0.26}, {"atoms": "Si2–O1", "group": "OH", "length_ang": 1.692, "bond_order": 0.67, "charge": -0.89, "hydrogen_bonds_accepted": 1, "angle_from_the_leaving_atom": 121}, {"atoms": "Si2–F3", "group": "F", "length_ang": 1.712, "bond_order": 0.48, "charge": -0.67, "hydrogen_bonds_accepted": 0, "angle_from_the_leaving_atom": 91}, {"atoms": "Si2–F4", "group": "F", "length_ang": 1.746, "bond_order": 0.46, "charge": -0.68, "hydrogen_bonds_accepted": 0, "angle_from_the_leaving_atom": 89}, {"atoms": "Si2–O8", "group": "OH", "length_ang": 1.693, "bond_order": 0.67, "charge": -0.89, "hydrogen_bonds_accepted": 1, "angle_from_the_leaving_atom": 121}]}], "net_reaction": {"about": "That bond's reaction with the neutral reagent, between separate molecules in the continuum with no explicit water, each at 1 mol/L but for water, which is pure. Against eight measured equilibria, ωB97M-V's net reactions are 28 kJ/mol (109%) too favourable for the four in which HF replaces a borate's OH, and 6 (47%) off on average for the rest. Against the NBS tables (Wagman et al., J. Phys. Chem. Ref. Data 11, Suppl. 2, 1982), ωB97M-V in SMD hydrates a lone HF 14 kJ/mol (43%) too weakly, and a water 4 kJ/mol (16%) too strongly, which by itself makes the side with HF too high.", "smiles": "F + O[SiH](F)F >> O[Si](F)(F)F + [H][H]", "free_energy_at_25_C_kJ_per_mol": {"ωB97M-V": -105.9, "PBE0-D3(BJ)": -98.9, "r²SCAN-D4": -116.6, "LC-ωPBE-D3(BJ)": -100.0, "CCSD(T)": -108.5, "ωB97M-V in C-PCM": -110.9}, "energy_without_thermal_terms_by_ωB97M-V_kJ_per_mol": -101.8}, "other_saddles_or_held_points": {"about": "These are the structures' own B3LYP-D4 energies, with no thermal terms, above the reactants' complex. None is on the paths above.", "list": [{"between": ["the reactants' complex", "intermediate 3"], "is_a_saddle": true, "energy_kJ_per_mol": 41.3, "changing_bonds_ang": ["Si–O 1.86", "F–H 1.20", "O–H 1.23", "O–H 1.16", "O–H 1.19"]}, {"between": ["intermediate 3", "intermediate 2"], "is_a_saddle": true, "energy_kJ_per_mol": 63.2, "changing_bonds_ang": ["Si–F 2.05", "F–H 1.23", "O–H 1.13", "O–H 1.04", "O–H 1.51"]}, {"between": ["intermediate 1", "an adduct"], "is_a_saddle": true, "energy_kJ_per_mol": 86.6, "changing_bonds_ang": ["O–H 1.05", "O–H 2.19", "O–H 1.47"]}, {"between": ["the products' complex", "an adduct"], "is_a_saddle": true, "energy_kJ_per_mol": 89.5, "changing_bonds_ang": ["Si–H 1.62", "H–H 1.09", "O–H 1.14"]}]}, "starts_in_the_search": 8208, "series": ["Si–H, with OH or F on the centre, in which what changes is the number of F groups on the centre", "Si(OH)F₂–H with each etchant"], "structures_ang": {"the separate cluster": ["O -0.076 -0.107 1.267", "Si -0.132 0.186 -0.316", "F -0.520 -1.137 -1.138", "F 1.315 0.588 -0.883", "H 0.504 -0.777 1.667", "H -1.091 1.247 -0.597"], "the reactants' complex": ["O 0.777 1.448 1.387", "Si -0.318 2.239 0.554", "F -0.286 1.859 -1.018", "F -1.822 1.845 0.982", "H -0.173 3.688 0.669", "F 1.017 -0.956 1.521", "O -1.513 -1.633 0.879", "O -0.924 -0.976 -1.851", "O 1.612 -1.575 -0.957", "H 2.303 -0.967 -1.260", "H -0.603 -1.425 1.195", "H -1.464 -1.427 -0.077", "H -0.966 -0.007 -1.851", "H 1.460 -1.341 -0.002", "H 0.881 0.401 1.451", "H 0.019 -1.174 -1.623"], "held point 1": ["O 2.149 0.646 0.687", "Si 0.947 1.706 0.709", "F 0.486 2.131 -0.773", "F 1.568 3.064 1.311", "H -0.238 1.368 1.490", "F -0.692 -0.889 -0.448", "O -2.505 -0.563 1.382", "O 1.599 -1.806 0.055", "O -1.053 0.045 -2.846", "H 1.995 -0.334 0.469", "H -2.247 0.231 1.873", "H -1.798 -0.669 0.687", "H -0.923 -0.326 -1.930", "H 0.642 -1.552 -0.150", "H 1.558 -2.390 0.828", "H -1.488 -0.663 -3.342"], "intermediate 1": ["O 1.660 -1.252 -0.039", "Si 0.681 -1.811 -1.252", "F -0.810 -2.366 -0.803", "F 1.316 -3.392 -1.087", "H 1.036 -1.804 -2.687", "F -0.055 -0.223 -1.489", "O -2.194 0.598 -0.073", "O -0.796 1.676 2.011", "O 1.665 1.359 0.849", "H 1.592 -0.297 0.200", "H -2.713 -0.184 0.170", "H -1.447 0.249 -0.611", "H -1.079 2.596 2.119", "H -1.374 1.309 1.294", "H 0.788 1.540 1.272", "H 1.730 2.000 0.126"], "saddle 1": ["O -0.411 -2.150 -1.779", "Si -0.660 -1.101 -0.419", "F -2.370 -1.345 -0.463", "F -0.515 -2.368 0.752", "H -0.993 -0.177 0.888", "F -0.831 0.318 -1.371", "O -0.428 1.949 1.177", "O 1.065 -0.743 -0.271", "O 1.861 1.702 0.125", "H 0.531 1.987 0.780", "H -0.741 0.847 1.016", "H -1.244 -2.540 -2.076", "H 1.948 2.159 -0.726", "H 1.506 -1.365 0.324", "H 1.634 0.740 -0.097", "H -0.353 2.088 2.138"], "the products' complex": ["O 0.283 1.812 0.076", "Si -0.559 1.045 -1.153", "F -1.390 1.959 -2.238", "F -1.925 0.990 -0.160", "H 2.664 -1.125 -0.239", "F 0.810 1.116 -2.187", "O -0.757 -2.010 1.096", "O -0.620 -0.626 -1.294", "O 0.268 0.250 2.457", "H 2.202 -0.979 0.348", "H -1.688 -2.178 1.304", "H -0.099 -0.577 2.074", "H -0.770 -1.563 0.216", "H 0.089 -0.999 -1.838", "H 1.200 2.024 -0.155", "H 0.292 0.862 1.691"], "saddle 2": ["O 2.091 0.581 0.332", "Si 0.577 1.289 0.441", "F -1.055 1.145 0.245", "F 0.432 1.187 2.104", "H 0.841 2.727 0.284", "F 0.214 -1.158 0.409", "O -1.586 -1.725 2.194", "O 0.485 1.132 -1.608", "O -0.635 -1.228 -1.987", "H -0.380 -1.336 -1.021", "H -0.898 -1.476 1.517", "H -1.864 -0.884 2.584", "H 0.004 0.294 -1.895", "H -1.604 -1.221 -2.004", "H 2.001 -0.387 0.393", "H 1.377 1.061 -1.986"], "intermediate 2": ["O 1.010 0.217 0.969", "Si -0.601 0.572 1.529", "F -0.122 1.777 2.620", "F -0.470 -0.720 2.665", "H -2.058 0.698 1.830", "F -0.762 1.619 0.191", "O 1.816 0.489 -1.547", "O -1.290 -0.957 0.195", "O -0.499 -0.655 -2.363", "H -1.014 -0.840 -0.758", "H 2.597 -0.070 -1.674", "H 1.565 0.381 -0.584", "H -0.947 -1.825 0.460", "H 0.374 -0.215 -2.190", "H 1.433 -0.483 1.484", "H -1.032 0.009 -2.827"], "saddle 3": ["O 0.280 1.112 -0.728", "Si -1.242 0.217 -0.600", "F -1.793 0.736 -2.136", "F -0.453 -1.125 -1.330", "H -0.809 -0.406 0.840", "F -2.673 -0.736 -0.404", "O 1.076 -1.475 1.331", "O -1.962 1.565 0.255", "O 2.532 -0.032 -0.135", "H 2.878 -0.496 -0.913", "H 1.703 0.465 -0.449", "H 0.099 -0.947 1.074", "H -2.882 1.382 0.488", "H 1.255 -1.300 2.272", "H 0.204 1.994 -0.337", "H 1.787 -0.954 0.771"], "intermediate 3": ["O -1.380 0.330 -1.343", "Si 0.261 0.482 -1.727", "F 0.496 -1.147 -1.255", "F 0.020 2.145 -2.201", "H 0.764 0.181 -3.086", "F 1.990 -2.015 2.525", "O -1.901 -0.679 1.155", "O 1.310 0.966 -0.489", "O 0.649 -0.083 1.940", "H -0.288 -0.350 1.750", "H -1.778 -0.365 0.225", "H -2.061 -1.632 1.080", "H 1.419 1.927 -0.434", "H 0.963 0.309 1.085", "H -1.886 1.143 -1.491", "H 1.423 -1.212 2.266"]}, "run_times": ["search by a learned potential (OrbMol-v2) plus a model of solvation, 2 runs (10 to 16 atoms): 170 to 772 s each on 16 vCPUs (Intel Xeon).", "convergence of saddles, with the descents to their ends, by B3LYP-D4 in C-PCM water, in PySCF, 10 runs (16 atoms): 229 to 658 s each on 4 vCPUs (AMD EPYC, Intel Xeon).", "relaxation of the lowest candidates by B3LYP-D4 in C-PCM water, in PySCF, 10 runs (2 to 16 atoms): 12 to 285 s each on 4 vCPUs (AMD EPYC, Intel Xeon).", "vibrations by B3LYP-D4 in C-PCM water, in PySCF, 9 runs (16 atoms): 136 to 285 s each on 16 vCPUs (AMD EPYC, Intel Xeon).", "def2-TZVPD single points in PySCF, in four functionals in SMD water, and in ωB97M-V also in C-PCM and a vacuum, 16 runs (2 to 16 atoms): 5 to 478 s each on 4 vCPUs (AMD EPYC, Intel Xeon).", "search by a learned potential (OrbMol-v2) plus a model of solvation, 4 runs (2 to 6 atoms): 11 to 119 s each on 4 vCPUs (AMD EPYC).", "vibrations by B3LYP-D4 in C-PCM water, in PySCF, 5 runs (2 to 10 atoms): 4 to 75 s each on 4 vCPUs (AMD EPYC, Intel Xeon)."]}